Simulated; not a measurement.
{"formula": "MgZr6Zn2", "space_group": "C2/m", "property": "electric field gradients and quadrupole couplings", "method": {"name": "r²SCAN", "program": "dft", "known_error": "In our tests on 74 crystals, 83 quadrupole couplings of various elements lay typically 10% from the measured ones, and within 25% four times in five, though small ones can be far off."}, "notes": ["The gradients are for atoms at rest. Vzz is the tensor's principal value of largest size. A coupling is the size of eQVzz/h, for the isotope's tabulated quadrupole moment Q (Stone, IAEA, INDC(NDS)-0833, 2021). A site's number counts its element's sites in the structure's order."], "caution": "Some of these results are doubtful; see the notes after them.", "structure": {"cell": {"a": 11.566, "b": 3.219, "c": 10.534, "beta": 106}, "sites": [["Mg", "2a", 0, 0, 0], ["Zr", "4i", 0.0275, 0, 0.3495], ["Zr", "4i", 0.3116, 0, 0.4029], ["Zr", "4i", 0.3197, 0, 0.121], ["Zn", "4i", 0.3631, 0, 0.8154]], "relaxed_in": "r²SCAN", "starting_structure": "a calculated one from the Alexandria database"}, "values": {"sites": {"Mg": {"Vzz_1e21_V_per_m2": -0.83, "asymmetry": 0.21, "isotope": "25Mg", "quadrupole_coupling_size_MHz": 4.01, "highest_NQR_line_MHz": 1.19}, "Zr1": {"Vzz_1e21_V_per_m2": 2.57, "asymmetry": 0.57, "isotope": "91Zr", "quadrupole_coupling_size_MHz": 10.9, "highest_NQR_line_MHz": 3.1}, "Zr2": {"Vzz_1e21_V_per_m2": -4.87, "asymmetry": 0.55, "isotope": "91Zr", "quadrupole_coupling_size_MHz": 20.7, "highest_NQR_line_MHz": 5.9}, "Zr3": {"Vzz_1e21_V_per_m2": 5.08, "asymmetry": 0.38, "isotope": "91Zr", "quadrupole_coupling_size_MHz": 21.6, "highest_NQR_line_MHz": 6.31}, "Zn": {"Vzz_1e21_V_per_m2": 3.06, "asymmetry": 0.99, "isotope": "67Zn", "quadrupole_coupling_size_MHz": 9.02, "highest_NQR_line_MHz": 2.39}}}, "ground_state": {"method": "r²SCAN", "program": "dft", "energy_above_hull_meV_per_atom": 87, "magnetic_order": "none"}, "notes_on_the_results": {"notes": ["At Mg, Zr1, Zr2 and Zr3, a coarser mesh of k-points may change the gradient by up to a quarter, or by 0.04 × 10²¹ V/m² where it is small.", "Where the asymmetry is near 1, Vzz's sign and axis say little."]}, "run_times": {"this_property": ["r²SCAN single point with electric field gradients, 2 runs (9 atoms): 17 s (960 k-points) and 40 s (2,450 k-points) on 16 vCPUs (AMD EPYC)."]}}